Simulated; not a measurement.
{"step": "CH3CH(C)NCHCNCCH* → CH3CH(C)NCHCNC* + CH*", "face": "Ni(111)", "about": "Part of a network of reactions for the thermal atomic layer deposition of Ni on itself. The slab was cut from the crystal at rev-vdW-DF2's lattice (a = 3.497 Å), and is 6.1 Å thick, with its lowest 50% of atoms held. It's a magnet in rev-vdW-DF2, with up to 0.7 μB on an atom, and the learned potentials that proposed its structures take no spin. In rev-vdW-DF2's tests of this slab with Cl, CO and an adatom, a finer k-mesh than the energies' moved an energy of adsorption by up to 0.01 eV (0.8%), a wider cell (where the site was the same) by 0.007 eV (0.4%), and more held layers by 0.01 eV (0.6%), where the percentages are of those energies' mean size. r²SCAN+rVV10 makes the clean slab a stronger magnet than rev-vdW-DF2 does (0.81 μB an atom against 0.65), and can stand apart on it: counted from CH₄ and H₂, it puts a C atom 0.48 eV higher, against at most 0.13 on the pure metals without spin.", "method": "Plane-wave PAW DFT in our DFT code. rev-vdW-DF2 made the structures and vibrations, from starts that learned potentials proposed, and r²SCAN+rVV10, optB88-vdW and RPBE are single points on those structures. optB88-vdW is close kin to rev-vdW-DF2, so their agreement shows little, and RPBE has no dispersion, so it binds large fragments too weakly. A star marks what is adsorbed. Each fragment is alone in its cell on a clean face, where a film that grows is crowded and rough. Energies are electronic, with no zero-point energy unless they say so. The slab is Ni64, with its lowest 32 atoms held, in a cell of 0.85 nm² by 22.5 Å, with a dipole correction. Its k-mesh is 2×2 shifted for structures and 3×3 shifted for energies, which are extrapolated from a Gaussian smearing of 0.2 eV. Each energy had a search for lower electronic states. rev-vdW-DF2's also tested for a magnet, and the other methods have spin only where it found one. Wavenumbers are with the slab held still, so by the reduced mass the stretch of a bond to one of its atoms is too low, by up to about half where that atom is much the lighter. Reactants and products are each at their lowest found, and apart, from runs that aren't among those timed here. Atoms count as bonded within 1.22 times the sum of their covalent radii plus 0.1 Å, and hollows of different stacking aren't told apart.", "search": "The learned potential PET-MAD began 18 scans and 40 guesses with the bonds half made, and refined the lowest, which it also tried at 24 other places. Another learned potential climbed from 32 copies of the lowest tops. DFT tried 4 of the lowest paths, and a lower one may exist. Moves between sites and conformers are taken to be faster than the step. One calculator jumped between all these structures, which is the likely cause of any warning on its trajectory's energy.", "known_errors": ["Against 15 barriers of small molecules on Ru, Rh, Ir and NiAl, derived from measurements (three are those of functionals that match molecular beams, one of them RPBE), the mean absolute error was 0.41 eV (46% of the mean size) in rev-vdW-DF2, 0.50 (55%) in r²SCAN+rVV10, 0.35 (39%) in optB88-vdW and 0.16 (18%) in RPBE. On average rev-vdW-DF2 put the 7 from the gas 0.56 eV (77%) too low, the 5 splittings on the surface 0.29 eV (31%) too low and the 3 recombinations 0.28 eV (22%) too high. In rev-vdW-DF2, 29 differences between them of over 0.2 eV (0.87 on average) were 58% off, and 86% had the right sign. So rev-vdW-DF2 missed our pass mark (0.2 eV and 25%, with differences under 50% off and 85% right in sign). RPBE met it. Trends between faces are barely tested. No measured case had a halogen, a precursor or a large ligand, or was on Mo or a silicide.", "A random 162 steps were searched again on PET-MAD alone, about three times as hard and from another seed. In rev-vdW-DF2 its top was over 0.1 eV lower (about 14% of a typical barrier) in 24, and that much higher in 11. Only 10 of the lower ones were converged saddles that lead to the products, and those were at most 0.5 eV lower.", "As a test of the program alone, VASP made r²SCAN+rVV10 single points on the same structures for 1099 steps of smaller fragments without spin. Its barriers differed from our DFT code's by a mean 0.004 eV (0.6% of their mean size), and by at most 0.03."], "outcome": "The top is a saddle that was converged on DFT's forces, with a negative curvature along its mode. DFT relaxations from its two sides gave the structures before and after it. Those could stop at 0.05 eV/Å, so either may be a shelf and no true minimum.", "top_above_the_reactants_eV": {"rev-vdW-DF2": 0.86, "r²SCAN+rVV10": 0.9, "optB88-vdW": 0.87, "RPBE": 0.86, "range": "0.04 eV, 5% of their mean size (0.04 eV without RPBE)"}, "reaction_energy_eV": {"rev-vdW-DF2": -0.23, "r²SCAN+rVV10": -0.18, "optB88-vdW": -0.17, "RPBE": -0.11, "range": "0.12 eV, 70% of their mean size (0.06 eV without RPBE)", "signs": "agree"}, "rates": {"about": "By transition-state theory, at kT/h over the highest in free energy of the top and the two sides, with no tunnelling, diffusion or count of equivalent paths. Where two fragments meet, a constant is per site, and is to be multiplied by both coverages. The adsorbate's atoms vibrate harmonically on a rigid slab, with imaginary modes and those under 50 cm⁻¹ raised to that, which understates the entropy of what is loosely bound.", "°C": [200, 300, 400], "forward": {"rev-vdW-DF2_zero_point_change_to_the_top_eV": -0.05, "rev-vdW-DF2_prefactor_over_the_top_at_300_°C_per_s": "2.6e+12", "log10_rate_constant_per_s": {"rev-vdW-DF2": [3.8, 5.3, 6.4], "r²SCAN+rVV10": [3.4, 5.0, 6.1], "optB88-vdW": [3.7, 5.2, 6.3], "RPBE": [3.8, 5.3, 6.4], "range": [0.4, 0.3, 0.3], "range_without_RPBE": [0.4, 0.3, 0.3]}}, "backward": {"rev-vdW-DF2_zero_point_change_to_the_top_eV": 0.01, "rev-vdW-DF2_prefactor_over_the_top_at_300_°C_per_s": "3.3e+12", "log10_rate_constant_per_s": {"rev-vdW-DF2": [0.9, 2.9, 4.3], "r²SCAN+rVV10": [0.9, 3.0, 4.4], "optB88-vdW": [1.3, 3.3, 4.7], "RPBE": [2.1, 3.9, 5.2], "range": [1.2, 1.0, 0.9], "range_without_RPBE": [0.4, 0.4, 0.4]}}}, "in_rev-vdW-DF2": {"apart": {"CH3CH(C)NCHCNCCH*": "C to 3 Ni; N to 1 Ni; C to 1 Ni; C to 2 Ni (×2)", "CH*": "C to 3 Ni", "CH3CH(C)NCHCNC*": "C to 3 Ni (×2); N to 1 Ni (×2); C to 2 Ni; C to 1 Ni"}, "along_the_path": {"before": {"eV_against_the_top_on_the_structures_mesh": -0.75, "parting_C13–C14_Å": 1.43, "bonded": "C to 3 Ni (×3); N to 1 Ni; C to 1 Ni"}, "top": {"eV_against_the_top_on_the_structures_mesh": 0.0, "parting_C13–C14_Å": 2.08, "bonded": "C to 3 Ni (×3); N to 1 Ni; C to 1 Ni"}, "after": {"eV_against_the_top_on_the_structures_mesh": -0.94, "parting_C13–C14_Å": 3.01, "bonded": "C to 3 Ni (×3); N to 1 Ni (×2); C to 2 Ni"}}, "at_the_top": {"bonds_to_the_slab_Å": {"C1–Ni(s)": [1.83, 1.85, 1.88], "N8–Ni(s)": [1.91], "C11–Ni(s)": [1.87], "C13–Ni(s)": [1.86, 1.91, 1.97], "C14–Ni(s)": [1.8, 1.91, 1.96]}, "own_bonds_Å": {"C1–C2": 1.52, "C2–C4": 1.53, "C2–N8": 1.48, "N8–C9": 1.31, "C9–C11": 1.44, "C11–N12": 1.35, "N12–C13": 1.33}, "bader_charge_e": -1.45, "bader_charges_e": {"C1": -0.46, "C2": 0.33, "C4": 0.02, "N8": -1.06, "C9": 0.56, "C11": 0.32, "N12": -1.1, "C13": 0.17, "C14": -0.46}, "work_function_eV": {"clean": 5.33, "with_it": 4.37}, "d_band_centre_of_the_bonded_atoms_when_clean_eV": -1.46, "moment_of_the_cell_μB": {"clean": 41.45, "with_it": 37.43}, "largest_move_of_a_slab_atom_Å": 0.91, "wavenumbers_cm-1": "86 98 179 199 234 247 263 273 309 334 354 394 413 444 455 507 511 567 583 618 636 688 845 849 856 922 1015 1043 1065 1104 1148 1194 1213 1248 1328 1349 1432 1438 1454 2885 2942 3012 3015 3021 3025", "structure_Å": "C1 0.00 0.00 1.35; C2 -0.05 0.90 2.58; H3 0.98 0.97 2.99; C4 -1.00 0.38 3.64; H5 -0.97 0.99 4.56; H6 -0.71 -0.65 3.91; H7 -2.03 0.35 3.25; N8 -0.39 2.23 2.01; C9 -1.20 3.08 2.59; H10 -1.55 2.93 3.62; C11 -1.69 4.18 1.82; N12 -2.60 5.04 2.34; C13 -3.23 5.79 1.44; C14 -5.14 4.94 1.39; H15 -5.13 4.53 2.41; Ni(s) -4.80 6.75 0.89; Ni(s) -1.24 0.15 0.02; Ni(s) 1.28 0.23 0.04; Ni(s) 0.02 2.37 0.15; Ni(s) -1.20 4.50 0.04; Ni(s) -3.78 4.51 0.05; Ni(s) -2.42 6.68 0.03; Ni(s) -6.23 4.52 0.03"}}, "doubts": ["Some of these results are doubtful; see the notes after them."], "notes_on_the_results": {"doubts": ["On a rigid slab the saddle has no imaginary mode, so its lowest one is left out of the rates.", "The top moves an atom of the slab by 0.91 Å, so it doesn't simply lie on the face as that was cut."]}, "run_times": ["a search for a fragment's poses with the learned potential PET-MAD (79 atoms): 951 s on 16 vCPUs (Intel Xeon).", "a search for a step's saddles with the learned potential PET-MAD (79 atoms): 470 s on 16 vCPUs (AMD EPYC).", "rev-vdW-DF2 search for a saddle and its ends in our DFT code, with the learned potential PET-MAD choosing the steps, 2 runs (79 atoms): 1,148 to 2,331 s each on 16 vCPUs (Intel Xeon).", "rev-vdW-DF2 relaxation of a slab in our DFT code (64 atoms): 78 s on 16 vCPUs (AMD EPYC).", "rev-vdW-DF2 single point on a slab in our DFT code, with a search for lower electronic states, 3 runs (64 to 79 atoms): 145 to 254 s each on 16 vCPUs (AMD EPYC, Intel Xeon).", "r²SCAN+rVV10 single point on a slab in our DFT code, with a search for lower electronic states, 2 runs (64 to 79 atoms): 550 to 1,063 s each on 16 vCPUs (AMD EPYC, Intel Xeon).", "optB88-vdW single point on a slab in our DFT code, with a search for lower electronic states, 2 runs (64 to 79 atoms): 132 to 158 s each on 16 vCPUs (AMD EPYC).", "RPBE single point on a slab in our DFT code, with a search for lower electronic states, 2 runs (64 to 79 atoms): 120 to 316 s each on 16 vCPUs (AMD EPYC, Intel Xeon).", "searches for saddles and their ends with a learned potential, and not DFT (79 atoms): 20 s on one shared H100.", "rev-vdW-DF2 force constants of an adsorbate by finite differences in our DFT code, 3 runs (79 atoms): 539 to 643 s each on 16 vCPUs (AMD EPYC)."]}